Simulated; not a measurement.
{"formula": "Ca3Si2P4", "space_group": "P2_1/c", "property": "surface energy and band edges", "of": {"face": "(1 0 -1)", "termination": "Si, with SiP at 0.47 Å beneath it as cut"}, "method": {"name": "r²SCAN on a slab, with HSE06 for the band edges that are marked so", "program": "dft", "known_error": "In our tests on ten faces, ionisation energies were on average 0.4 eV off in HSE06 and 0.8 in r²SCAN, and up to 1.1 and 1.7 too low (MgO), and seven faces' affinities 0.3 and 0.4 eV off on average, and up to 0.9 and 1.2; the surface energy is untested."}, "notes": ["The cut breaks 8.8 Ca–P (2.89 to 3.07 Å) and 2.9 Si–P (2.29 to 2.31 Å) bonds per nm², for the two new faces together.", "The slab is bare and stoichiometric. A learned potential (PET-OMat) chose its cut and starting positions, from which r²SCAN relaxed it, with its middle held. A reconstruction may have been missed.", "The remaining notes are on the crystal's structure and ground state.", "The gap in r²SCAN is typically 20 to 30% too narrow, by our tests."], "values": {"surface_energy_J_per_m2": 0.61, "ionisation_energy_eV": 4.25, "electron_affinity_eV": 3.11, "ionisation_energy_hse06_eV": 4.45, "electron_affinity_hse06_eV": 2.93, "gap_at_face_eV": 1.14, "tensile_surface_stress_averaged_over_directions_N_per_m": 0.6, "outer_atoms_move_out_from_slab_middle_A": {"Si": -0.9}}, "structure": {"cell": {"a": 7.092, "b": 17.241, "c": 6.931, "beta": 111.77}, "sites": [["Ca", "4e", 0.2168, 0.1837, 0.012], ["Ca", "4e", 0.256, 0.0623, 0.5117], ["Ca", "4e", 0.2613, 0.5581, 0.5046], ["Si", "4e", 0.212, 0.6282, 0.0287], ["Si", "4e", 0.316, 0.7416, 0.9145], ["P", "4e", 0.0102, 0.5615, 0.7563], ["P", "4e", 0.0453, 0.686, 0.2216], ["P", "4e", 0.4927, 0.5681, 0.2389], ["P", "4e", 0.4992, 0.6994, 0.7234]], "relaxed_in": "r²SCAN", "starting_structure": "a calculated one from the Materials Project", "slab": {"atoms": 108, "thickness_A": 17.4, "surface_cell": {"a": 7.87, "b": 17.24, "gamma": 90.0}}}, "ground_state": {"method": "r²SCAN", "program": "dft", "energy_above_hull_meV_per_atom": 0, "magnetic_order": "none"}, "notes_on_the_results": {"notes": ["Relaxing forms new Si–P bonds of 2.50 Å in place of severed ones."]}, "run_times": {"this_property": ["The learned potential PET-OMat, first guess at the structure, which DFT may not use (36 atoms): 8 s on 4 vCPUs (Intel Xeon).", "The learned potential PET-OMat, screening and relaxations of candidate slabs, 4 runs: from 59 s (at most 128 atoms, 1 face) to 6.6 min (at most 128 atoms, 13 faces) on 16 vCPUs, summing to 13 min.", "r²SCAN relaxation in a fixed cell (72 atoms, 3 k-points, cell with vacuum, 5 steps): 29 s on 16 vCPUs (AMD EPYC).", "r²SCAN single point (72 atoms, 6 k-points, cell with vacuum): 21 s on 16 vCPUs (AMD EPYC).", "r²SCAN single point (36 atoms, 30 k-points): 37 s on 4 vCPUs (Intel Xeon 6975P-C).", "r²SCAN relaxation in a fixed cell, 5 runs (cell with vacuum): from 25 s (36 atoms, 9 k-points, 4 steps) to 66 s (108 atoms, 8 k-points, 6 steps) on 16 vCPUs, summing to 4.1 min.", "r²SCAN single point, 8 runs: from 15 s (36 atoms, 60 k-points) to 2.4 min (108 atoms, 10 k-points, cell with vacuum) on 16 vCPUs, summing to 7.3 min.", "r²SCAN single point, 2 runs (36 atoms): 27 s (4 k-points, cell with vacuum) and 38 s (18 k-points) on 4 vCPUs (Intel Xeon).", "r²SCAN single point with band energies, 4 runs: from 8 s (36 atoms, 20 k-points, bands at 1 k-point) to 3.9 min (108 atoms, 6 k-points, bands at 17 k-points, cell with vacuum) on 16 vCPUs, summing to 6.2 min.", "r²SCAN single point with band energies (36 atoms, 10 k-points, bands at 1 k-point): 29 s on 4 vCPUs (Intel Xeon).", "HSE06 single point (36 atoms, 12 k-points): 22 s on 32 vCPUs (AMD EPYC).", "HSE06 single point, 3 runs (cell with vacuum): from 46 s (36 atoms, 4 k-points) to 5.2 min (72 atoms, 3 k-points) on 16 vCPUs (Intel Xeon), summing to 9.0 min.", "Together these used 11 vCPU-hours.", "These runs were for 3 cuts of its faces together."]}}